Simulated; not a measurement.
{"formula": "VOF3", "space_group": "P2_1/c", "property": "refractive index and optical absorption", "method": {"name": "r²SCAN+rVV10 by independent particles, moved to HSE06's gap, without excitons, local fields, phonons or spin–orbit coupling", "program": "dft", "known_error": "In our tests on 54 crystals with direct gaps over 1.2 eV, it missed the refractive index measured below the gap by 3% on average, while Abbe numbers were about a quarter too high, and absorption near the edge was often only half the measured."}, "notes": ["Local fields would lower the index and the absorption most for light polarised perpendicular to its chains.", "The onsets share the error of HSE06's gap. In our tests on 35 oxides of early transition metals to which it gave over 4 eV, HSE06's gap was always wider than the measured one, mostly an edge of absorption, by 1.0 eV on average.", "Coordinates of k are in the reciprocal axes of the conventional cell.", "The remaining notes are on the crystal's structure and ground state.", "A crystal with this formula and space group has been made, but this one began from another, predicted structure, and needn't have the same arrangement of atoms.", "In our tests on thirteen oxides of pentavalent V, the gap in r²SCAN was from 13% narrower than the measured one to 30% wider, and more often wider."], "caution": "The crystal's structure or ground state is in some doubt; see the notes after the results.", "values": {"refractive_index_at_long_wavelengths": 1.76, "electronic_permittivity": 3.09, "refractive_index_at_589_nm": 1.79, "refractive_index_at_589_nm_by_polarisation": {"at 34° from c": 1.68, "along b": 1.79, "at 52° from a": 1.9}, "birefringence_at_long_wavelengths": 0.202, "birefringence_at_589_nm": 0.216, "abbe_number": 33, "onset_of_direct_absorption_at_1_per_μm_eV": 5.42, "onset_above_band_gap_eV": 0.07, "onset_of_direct_absorption_at_10_per_μm_eV": 5.67, "direct_absorption_at_589_nm_per_μm": 0, "efficiency_of_an_ideal_solar_cell_0.5_μm_thick_by_direct_absorption_percent": 0.0}, "structure": {"cell": {"a": 4.714, "b": 12.022, "c": 4.706, "beta": 72.78}, "sites": [["V", "4e", -0.0199, 0.1567, 0.2787], ["O", "4e", 0.24, 0.5709, 0.0297], ["F", "4e", 0.2235, 0.7068, 0.4818], ["F", "4e", 0.2175, 0.1927, 0.5009], ["F", "4e", 0.2331, 0.0768, 0.0224]], "relaxed_in": "r²SCAN+rVV10", "starting_structure": "a calculated one from the Materials Project"}, "ground_state": {"method": "r²SCAN+rVV10", "program": "dft", "energy_above_hull_meV_per_atom": 15, "magnetic_order": "none"}, "notes_on_the_results": {"notes": ["Every transition is moved up by 1.59 eV, which makes the least direct gap 5.39 eV, as in HSE06. The band gap in HSE06 is 5.35 eV, and without phonons nothing is absorbed between the two.", "The transition across r²SCAN+rVV10's least direct gap, at the zone-boundary point k = (0.5, 0, 0), is forbidden or nearly so: its Kane energy 2|p|²/m is under 0.01 eV. The first transition at that point whose mean Kane energy is 1 eV or more lies 1.50 eV higher.", "Some polarisation reaches 1 per μm at 5.40 eV, and at 5.51 eV all of them do, a spread of 0.10 eV. The first polarisation lies at 13° from a and the last at 30° from c, 90° apart.", "Up to 12 eV, the mean ε₂, smoothed by 0.1 eV, has peaks of 0.77 at 5.7 eV, 6.1 at 7.1 eV and 6.6 at 9.8 eV.", "The remaining notes are on the crystal's structure and ground state.", "The crystal's relaxation moved far from the starting structure.", "The crystal lies 15 meV per atom above another structure of this formula, one from our own calculations in space group P2_1/c too but with its atoms arranged differently."]}, "run_times": {"this_property": ["HSE06 single point with band energies (20 atoms, 20 k-points, bands at 7 k-points): 15 s on 16 vCPUs (Intel Xeon).", "r²SCAN+rVV10 single point with independent-particle optics (20 atoms, 72 k-points, 36-point k-mesh for the optics, 157 bands, k·p interpolation between the k-points): 19 s on 16 vCPUs (Intel Xeon).", "r²SCAN+rVV10 single point with independent-particle optics (20 atoms, 72 k-points, 1 k-point for the optics, 54 empty bands): 16 s on 16 vCPUs (Intel Xeon).", "Together these used 13 vCPU-minutes."]}}